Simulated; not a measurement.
{"formula": "CrVI6", "space_group": "C2/c", "property": "magnetocrystalline anisotropy and orbital moments", "method": {"name": "r²SCAN with spin–orbit coupling, in the projected form, by second variation, without the spins' canting", "program": "dft", "known_error": "Our tests hardly cover such a crystal, and so don't give its error. r²SCAN has no unique form for spins that can tilt. On 60 random magnets with small cells, in the DFT code but with older PAW data and coarser k-meshes, the spin–orbit part in its multicollinear form, which we trust less, differed from the projected form's by a median of 21%, and had the other sign for 6."}, "notes": ["These values belong to the calculated collinear order, which may well not be the real one, and another order would have others.", "The anisotropy field is 2K/M, the magnetic hardness is √(K/μ₀M²), and the bound on the energy product is for a coercivity as large as that field.", "The anisotropy is for 0 K, and includes the dipolar energy. We haven't tested the orbital moments against measurements.", "An element's sites are numbered as they come in the structure.", "The remaining notes are on the crystal's structure and ground state.", "In our tests on five chlorides and bromides, the gap in r²SCAN with a U was up to 1.5 eV too narrow.", "With spin–orbit coupling a gap in r²SCAN+U+rVV10 is usually too narrow, so it needn't be nearer the real one than the gap without.", "r²SCAN+U+rVV10 can choose the wrong magnetic order, or give one to a crystal that really has none."], "caution": "Some of these results are doubtful; see the notes after them.", "values": {"anisotropy_constant_MJ_per_m3": 0.26, "anisotropy_energy_meV_per_magnetic_atom": 0.23, "easy_axis": "b", "hard_axis": "[1 0 −0.09]", "direction_is_clear_of_the_known_error": null, "anisotropy_field_T": 3.2, "magnetic_hardness_parameter": 2.76, "bound_on_the_energy_product_kJ_per_m3": 9, "spin_magnetisation_T": 0.21, "orbital_moments_μB": {"spins along b": {"Cr": 0.051, "V": -0.006, "I1": 0.02, "I2": 0.012, "I3": 0.023}, "spins along [103]": {"Cr": 0.057, "V": -0.01, "I1": 0.018, "I2": 0.016, "I3": 0.025}}}, "structure": {"cell": {"a": 6.965, "b": 11.982, "c": 13.388, "beta": 90.71}, "sites": [["Cr", "4e", 0, 0.0021, 0.25], ["V", "4e", 0, 0.6634, 0.25], ["I", "8f", 0.1505, 0.1645, 0.8676], ["I", "8f", 0.1747, 0.1585, 0.3692], ["I", "8f", 0.1795, 0.4893, 0.8683]], "relaxed_in": "r²SCAN+U+rVV10 (U = 1 eV on Cr and 1 eV on V)", "starting_structure": "a guess, made by putting other elements into another crystal's structure, and relaxing or resizing it with learned potentials"}, "ground_state": {"method": "r²SCAN+U+rVV10", "program": "dft", "energy_above_hull_meV_per_atom": 3, "magnetic_order": "ferromagnetic", "kind_of_order_is_decided_in_this_method": false}, "notes_on_the_results": {"notes": ["These values may be far off, even in sign, since it is an insulator whose V has 2 of one spin's d orbitals, and none of the other's, over 80% full.", "Spin–orbit coupling is added to the collinear state by second variation. In r²SCAN the spin moments within atomic spheres are Cr 3.08, V 1.98, I1 −0.06, I2 −0.05, I3 −0.08 μB. This calculation leaves out the U, so its moments and gap differ from the ground state's. The magnetic atoms are taken to be those of Cr and V. Without spin–orbit coupling, and on a rough k-mesh, the gap is about 0.5 eV.", "The easiest direction comes out as b. Spins along [103] cost 0.230 meV per magnetic atom more, and along [1 0 −0.09], the hardest, 0.783. The barrier between the first two is K = 0.264 MJ/m³, to within about 0.001 from the k-points and their smearing. In our tests on insulators semilocal functionals have missed by as much as this K, so which direction is easiest is in some doubt.", "In meV per magnetic atom, the energy along [103] less that along b is made of +0.219 from spin–orbit coupling in second variation and +0.011 from the dipolar fields between the atoms (without a sample's shape). Half the change in each element's spin–orbit energy is Cr +0.013, V +0.020, I +0.130. That splits what two elements cause together equally between them, and would add up to the first part if second order were exact.", "Orbital moments are means over a site's atoms, projected on orthogonalised (Löwdin) atomic orbitals, in second variation, and positive where parallel to the atom's spin.", "The dipolar part is summed over the spin density of the run without spin–orbit coupling. It leaves out each atom's field on itself, taking an atom to be all the points that lie nearest to it.", "In its projected form, r²SCAN sees the spin density only along the direction that is being tested, so a tilt of the spins away from that direction has no exchange field. Symmetry lets the spins cant when they lie along some of these directions. The projected form leaves out the energy of that canting, which can exceed the whole anisotropy, and reverse its sign. Second variation in the multicollinear form, which includes canting but can also give an ion a false anisotropy, above all one of spin ½, would make the whole energy along [103] less that along b +0.034 meV per magnetic atom, in place of +0.230.", "The finest k-mesh has 240 points, with a smearing of 0.05 eV. The directions are compared by their free energies at that smearing. The PAW data and the cutoff, of 528 eV, are the defaults of the DFT code.", "The remaining notes are on the crystal's structure and ground state.", "The magnetic order is undecided, since the lowest states are too close to rank with confidence."]}, "run_times": {"this_property": ["r²SCAN single point (16 atoms, 30 k-points, spin-polarised): 59 s on 8 vCPUs (Intel Xeon).", "NumPy and SciPy, dipolar sum over the spin density: 18 s on 8 vCPUs (Intel Xeon).", "r²SCAN single point with force-theorem magnetic anisotropy, continued from the converged state, 3 runs (16 atoms, 30 k-points, spin-polarised): from 6.3 min to 9.7 min (240-point k-mesh for the non-self-consistent bands) on 8 vCPUs (Intel Xeon), summing to 24 min.", "Together these used 3.3 vCPU-hours."]}}